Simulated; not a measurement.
{"formula": "MgCoO(PO4)", "space_group": "P-1", "property": "magnetic ordering temperature, exchange couplings and magnons", "method": {"name": "r²SCAN+U (U = 2.3 eV on Co) fit to collinear orders' energies, with a classical Monte Carlo", "program": "The DFT code and UppASD 6.0.2", "known_error": "On oxides and fluorides with a U it was mostly too low, and came within a quarter of the measured ordering temperature for 7 of 9 in our first test but only 1 of 11 in a second, where it gave 0.1 to 2 times the measured one, and it was far too high for a ferromagnetic iodide."}, "notes": ["These values belong to the calculated collinear order, which may well not be the real one, and another order would have others.", "The couplings are from the energies of collinear orders, with the relaxed crystal held. 27 runs were made, in cells of up to 32 atoms. The k-meshes have 30 to 60 points.", "The Curie–Weiss temperature is much rougher than an ordering temperature, and can have the wrong sign where couplings compete.", "A coupling's neighbours are the number of such pairs that an atom of its first site has, on average.", "With the same couplings, quantum spins S would have mean-field and Curie–Weiss temperatures (S + 1)/S times as large as these classical ones.", "With a U the couplings and magnons may still be too strong. Classical spins order too low, which can hide that in the temperature.", "An element's sites are numbered as they come in the structure.", "The remaining notes are on the crystal's structure and ground state.", "In our tests on oxides, the gap in r²SCAN with a U missed measured ones by 0.5 eV on average, and was about as often too wide as too narrow.", "r²SCAN+U can choose the wrong magnetic order, or give one to a crystal that really has none."], "caution": "Some of these results are doubtful; see the notes after them.", "values": {"curie_temperature_K": 168, "mean_field_temperature_K": 846, "curie_weiss_temperature_K": -887, "model_keeps_the_order": true, "magnon_bandwidth_meV": 108, "mean_spins_with_what_they_induce_μB": {"Co1": 4.0, "Co2": 4.0}, "chief_couplings": [{"pair": "Co1–Co2", "distance_Å": 3.36, "neighbours": 2, "spins": "opposed", "J_meV": -108.7}, {"pair": "Co1–Co2", "distance_Å": 5.58, "neighbours": 2, "spins": "opposed", "J_meV": -0.44}, {"pair": "Co1–Co2", "distance_Å": 6.42, "neighbours": 2, "spins": "opposed", "J_meV": -2.9}, {"pair": "Co1–Co1", "distance_Å": 6.73, "neighbours": 2, "spins": "parallel", "J_meV": -2.5}, {"pair": "Co1–Co1", "distance_Å": 7.07, "neighbours": 2, "spins": "parallel", "J_meV": -0.6}, {"pair": "Co2–Co2", "distance_Å": 6.73, "neighbours": 2, "spins": "parallel", "J_meV": -2.2}]}, "structure": {"cell": {"a": 5.253, "b": 5.473, "c": 6.73, "alpha": 106.04, "beta": 106.29, "gamma": 97.57}, "sites": [["Mg", "2i", 0.2485, 0.6224, 0.2336], ["Co", "1a", 0, 0, 0], ["Co", "1b", 0, 0, 0.5], ["P", "2i", 0.3301, 0.6104, 0.7439], ["O", "2i", 0.0891, 0.9346, 0.2536], ["O", "2i", 0.1396, 0.6445, 0.8865], ["O", "2i", 0.2363, 0.7229, 0.5579], ["O", "2i", 0.3327, 0.3185, 0.6534], ["O", "2i", 0.3704, 0.2726, 0.1142]], "relaxed_in": "r²SCAN+U (U = 2.3 eV on Co)", "starting_structure": "a calculated one from the Alexandria database"}, "ground_state": {"method": "r²SCAN+U", "program": "dft", "energy_above_hull_meV_per_atom": 61, "magnetic_order": "ferrimagnetic", "kind_of_order_is_decided_in_this_method": false}, "notes_on_the_results": {"notes": ["They are fitted to E = −Σ J e·e over pairs of unit vectors, so a positive J favours parallel spins. There are 16 couplings, out to 7.4 Å, which take in those of longer bonds. Of the couplings, 10 are too small to tell from none, and taken as none. The fit has no separate term for 4 bonds within that reach, the shortest at 6.99 Å, so their couplings are either missing or taken in by others. The fit misses the energies by 0.30 meV per spin, where those energies span 220 meV per spin.", "All of one atom's couplings add up to: Co1 +218, Co2 +220 meV. In such a sum each counts as positive where it favours this order. In the model, parallel spins lie 224 meV per spin above this order, with the structure held.", "In the model this order is stable against every small turn, so no spiral, canting or other order lies lower.", "In one direction its order has next to no stiffness, since its layers or chains are hardly coupled or since couplings cancel, and a lone layer or chain of such spins never quite orders. So the Monte Carlo's figure is only an estimate: the temperature at which the order spreads across the finite sample that was simulated, or across one of its layers. Whether and where the real crystal orders would depend on its anisotropy and on quantum fluctuations, which are left out.", "The magnons are from linear spin-wave theory without anisotropy, and long waves travel at 54 km/s in the fastest direction and 4.2 in the slowest.", "The remaining notes are on the crystal's structure and ground state.", "Its opposed Co moments are equal, as in an antiferromagnet, and it counts as ferrimagnetic only because no symmetry relates their sites."]}, "run_times": {"this_property": ["r²SCAN+U single point, 27 runs (spin-polarised): from 9 s (16 atoms, 60 k-points) to 22 s (32 atoms, 32 k-points) on 16 vCPUs (AMD EPYC), summing to 7.0 min.", "UppASD, classical Heisenberg Monte Carlo temperature scan with the model's ground state and spin waves (2 spins and 9 couplings per cell, supercells of some thousands of spins): 18 s on 16 vCPUs (AMD EPYC).", "Together these used 1.9 vCPU-hours."]}}